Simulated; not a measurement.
{"formula": "LaZnSi", "space_group": "Pmmm", "property": "Bader charges", "method": {"name": "r²SCAN, with Bader's analysis of the density", "program": "our DFT code", "known_error": "In our tests on over 100 crystals, our DFT code's and VASP's mean charges of an element differed by 0.01 e in the median, and by about 0.3 e at most, in perchlorates, where our DFT code's match a calculation with all the electrons."}, "notes": ["A Bader charge is not an oxidation state: in a salt it's usually smaller, and in an alloy it also counts how the atoms share the space.", "Our own script averages the atoms' charges, and gives any maximum of the density on a bond between two like atoms of a non-metal or metalloid to those atoms.", "Electrons between the atoms, as in an electride, count as an atom's unless the density has a maximum there."], "caution": "The crystal's structure or ground state is in some doubt; see the notes after the results.", "values": {"mean_charges_e": {"La": 1.44, "Zn": -0.51, "Si": -0.93}, "mean_basin_volumes_Å3": {"La": 23.6, "Zn": 20.0, "Si": 23.8}}, "structure": {"cell": {"a": 4.206, "b": 4.415, "c": 7.256}, "sites": [["La", "1a", 0, 0, 0], ["La", "1d", 0.5, 0, 0.5], ["Zn", "2r", 0, 0.5, 0.3301], ["Si", "2t", 0.5, 0.5, 0.164]], "relaxed_in": "r²SCAN", "starting_structure": "a calculated one from the Alexandria database"}, "ground_state": {"method": "r²SCAN", "program": "our DFT code", "energy_above_hull_meV_per_atom": 22, "magnetic_order": "ferromagnetic", "kind_of_order_is_decided_in_this_method": false}, "notes_on_the_results": {"notes": ["The remaining notes are on the crystal's structure and ground state.", "The crystal lies 22 meV per atom above another structure of this formula, one built by analogy with a form of LaZnSn, in space group P6_3/mmc.", "DFT often gives a metal weak moments that the real one lacks, so this one's may not be real."]}, "run_times": {"this_property": ["Our DFT code, r²SCAN single point with Bader charges (6 atoms, 640 k-points, spin-polarised): 1.9 min on 4 vCPUs (Intel Xeon)."]}}